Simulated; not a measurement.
{"formula": "Ti2NiAl", "space_group": "P4/mmm", "property": "plasma frequency and Fermi velocity", "method": {"name": "r²SCAN", "program": "The DFT code and BoltzTraP2 26.3.1", "known_error": "In our tests on 28 metals, its plasma frequencies missed the measured ones by 13% in the median and were mostly too high, most of all in the magnets Fe and FeSn, at 1.7 and 2.6 times the measured."}, "notes": ["BoltzTraP2 interpolated the bands from 315 irreducible k-points. The sums over the Fermi surface are at 300 K, without spin–orbit coupling. The plasma frequency is Drude's, unscreened. All electrons are taken to have one mean free path λ, which isn't calculated. Correlations that make electrons heavier are left out.", "These are the figures of the magnetic order that is given, and can change much with that order.", "The remaining notes are on the crystal's structure and ground state.", "r²SCAN can give a metal moments that are too large, or that the real one lacks, and can choose the wrong order."], "caution": "The crystal's structure or ground state is in some doubt; see the notes after the results.", "values": {"plasma_frequency_eV": 3.67, "rms_fermi_velocity_1e5_m_per_s": 3.57, "resistivity_times_mean_free_path_1e-16_ohm_m2": 14.0, "lowest_plasma_frequency_eV": 2.8, "highest_plasma_frequency_eV": 4.03, "resistivity_times_mean_free_path_along_best_axis_1e-16_ohm_m2": 11.1, "resistivity_times_mean_free_path_along_worst_axis_1e-16_ohm_m2": 30.3, "spin_polarisation_of_current_percent": 20}, "structure": {"cell": {"a": 2.765, "c": 7.705}, "sites": [["Ti", "2g", 0, 0, 0.2255], ["Ni", "1c", 0.5, 0.5, 0], ["Al", "1d", 0.5, 0.5, 0.5]], "relaxed_in": "r²SCAN", "starting_structure": "a calculated one from the Alexandria database"}, "ground_state": {"method": "r²SCAN", "program": "dft", "energy_above_hull_meV_per_atom": 86, "magnetic_order": "ferrimagnetic", "kind_of_order_is_decided_in_this_method": false}, "notes_on_the_results": {"notes": ["The plasma frequency is 4.03 eV in the ab plane and 2.80 along c, with a root mean square of 3.67.", "The resistivity times λ is 11.1 × 10⁻¹⁶ Ω m² in the ab plane and 30.3 along c, with a harmonic mean of 14.0.", "The mean plasma frequency is 2.84 eV for the majority spin and 2.32 eV for the minority spin, which add in squares. In these sums the two spins have 0.30 and 0.29 states per eV and atom, with root-mean-square velocities of 3.88 and 3.22 × 10⁵ m/s. With one relaxation time, the current's spin polarisation is 20%, in favour of the majority spin.", "The remaining notes are on the crystal's structure and ground state.", "Another structure of this formula, one from Alexandria in space group I4/mmm, lies 62 meV per atom below the crystal.", "The magnetic order is undecided, since most of the net moment is that of Ni spins, alone or in chains or layers, on which the other spins' couplings largely cancel, and no order was obtained that differs only in that these alternate."]}, "run_times": {"this_property": ["r²SCAN single point with band energies (4 atoms, 3,468 k-points, bands at 126 k-points, spin-polarised): 53 s on 4 vCPUs (Intel Xeon).", "r²SCAN single point with band energies, 2 runs (4 atoms, 3,468 k-points, spin-polarised): 23 s (bands at 315 k-points) and 23 s (bands at 320 k-points) on 16 vCPUs.", "BoltzTraP2, band interpolation and Boltzmann transport, 2 runs (4 atoms, 10 bands): 6 s (126 irreducible k-points) and 6 s (315 irreducible k-points) on 4 vCPUs (AMD EPYC).", "Together these used 17 vCPU-minutes."]}}